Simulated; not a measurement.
{"material": "amorphous Hf₈₃Lu₁₂Al₅ oxynitride with 50% N", "nominal_atomic_percent": {"Al": 1.97, "Hf": 32.78, "Lu": 4.74, "N": 30.25, "O": 30.25}, "how_its_cells_were_made": "The learned potential PET-MAD-S 1.6 cooled 6 melts of about 102 atoms (starting temperature 4400 to 4500 K) at 97 to 99 K/ps, with its pressure corrected to DFT's, to 45% of their starting temperature, and then to 300 K in a few ps. VASP, in r²SCAN+rVV10 without spin, then relaxed each glass's atoms and volume at 0 K. Springs kept the hot anions from pairing. So fast a quench leaves more disorder than a real glass has, and the composition may really crystallise or unmix.", "cell": "Number 3 of 6. One cell's values scatter about the glass's.", "atoms_in_the_cell": {"Al": 2, "Hf": 33, "Lu": 4, "N": 30, "O": 30}, "structure": {"method": "A learned potential's quench, last relaxed in r²SCAN+rVV10 by our DFT code.", "cubic_cell_side_angstrom": 10.921, "positions_angstrom": {"Al": [[5.12, 5.72, 6.99], [0.46, 4.86, 1.12]], "Hf": [[4.01, 2.58, 8.15], [1.98, 4.97, 6.0], [8.28, 9.82, 6.62], [8.19, 8.03, 9.76], [10.17, 10.73, 3.64], [0.99, 2.51, 9.21], [1.7, 0.25, 5.74], [10.82, 7.73, 4.83], [4.78, 1.53, 3.02], [9.68, 4.81, 9.23], [2.32, 5.44, 9.22], [7.24, 0.71, 9.04], [9.51, 2.11, 1.07], [8.27, 6.72, 6.56], [2.19, 10.72, 8.61], [8.81, 7.81, 1.98], [3.86, 4.56, 1.28], [8.01, 4.86, 1.51], [0.44, 7.9, 8.24], [5.1, 0.41, 6.0], [9.9, 4.35, 4.15], [10.07, 2.0, 6.54], [5.39, 9.0, 8.26], [7.71, 1.93, 3.92], [4.54, 0.37, 10.57], [2.34, 10.04, 2.76], [5.86, 7.03, 1.32], [7.16, 3.45, 6.87], [10.06, 10.62, 10.18], [7.28, 10.57, 1.12], [2.69, 8.49, 0.02], [1.49, 2.3, 3.36], [2.68, 7.0, 2.86]], "Lu": [[5.85, 5.03, 4.15], [6.23, 4.04, 9.91], [5.94, 9.02, 4.1], [3.05, 7.88, 6.07]], "N": [[1.71, 6.74, 4.6], [1.66, 8.38, 1.84], [6.73, 5.46, 6.12], [0.88, 3.8, 4.73], [9.6, 6.1, 5.12], [0.25, 1.3, 4.84], [5.65, 0.84, 1.34], [6.08, 0.25, 4.23], [0.07, 1.48, 10.67], [2.41, 3.86, 7.8], [6.5, 10.57, 7.31], [5.67, 1.97, 9.45], [3.04, 0.84, 4.18], [9.58, 6.81, 8.67], [5.95, 2.98, 3.72], [9.73, 8.73, 3.45], [1.55, 6.47, 7.37], [3.75, 9.63, 9.37], [7.52, 6.62, 0.11], [8.64, 3.2, 5.38], [8.72, 0.68, 2.48], [0.63, 1.01, 7.65], [8.61, 3.38, 2.69], [6.38, 9.91, 10.06], [4.03, 7.07, 0.45], [9.18, 9.08, 0.39], [2.88, 1.51, 9.6], [6.81, 8.7, 2.12], [0.68, 4.54, 10.2], [8.39, 0.9, 10.71]], "O": [[5.95, 4.59, 1.07], [0.23, 3.32, 2.02], [5.49, 2.32, 6.56], [3.33, 0.83, 7.04], [7.83, 4.47, 8.47], [0.79, 0.48, 2.42], [8.3, 1.81, 7.63], [3.83, 4.36, 10.24], [4.62, 9.33, 6.16], [1.11, 9.63, 4.54], [3.27, 10.39, 1.03], [4.47, 7.16, 7.73], [1.53, 7.2, 9.87], [5.25, 4.35, 8.06], [10.01, 8.47, 6.57], [7.16, 7.92, 8.0], [8.98, 10.0, 8.57], [0.85, 9.57, 9.63], [3.28, 2.89, 2.27], [2.03, 5.36, 1.72], [10.44, 3.55, 7.9], [8.9, 0.3, 5.36], [4.51, 5.93, 2.77], [3.98, 5.46, 5.64], [1.77, 9.33, 7.06], [7.27, 6.18, 2.88], [7.5, 8.33, 5.48], [9.92, 5.82, 1.76], [8.73, 3.8, 10.83], [3.79, 8.59, 3.69]]}}, "density": {"method": "The volume that VASP's r²SCAN+rVV10 gave after the learned potential's quench.", "known_error": "It was 4% from the measured density (root mean square) in 45 oxide glasses and dense films.", "g_per_cm3": 9.62}, "thermal_conductivity": {"method": "Calculated by the harmonic theory of Allen and Feldman, in r²SCAN+rVV10 without spin, by our plane-wave PAW DFT code. That relaxed the cell's atoms again at its volume, to 0.003 eV/Å, and found its force constants by perturbation theory, at 500 eV and Γ. They were interpolated to 4×4×4 wavevectors, with the long-ranged forces of the Born charges. A mode's diffusivity sums its couplings to the others by the heat flux, and we gave that sum's delta function a Gaussian's standard deviation of 1.1 meV, which is four spacings of the lower half of the modes. The modes have Bose–Einstein statistics, and the structure is frozen at every temperature. Anharmonicity, the long free paths of sound waves, any electrons' heat and a film's interfaces are left out.", "known_error": "It usually reads low, and it failed its check on films. For about 55 bulk oxide glasses at room temperature, it gave a median 0.8 of the measured value, and 0.65 to 1.1 for eight in ten. About a quarter of those were measured as diffusivities, which we multiplied by our own heat capacities. For 19 oxide and nitride films the median was 0.8 too, but that range was 0.5 to 1.6, and it predicted the changes between one laboratory's films no better than assuming none. In–Zn and In–Ga–Zn oxides read 0.45 to 0.75, and no oxide of Hf or Zr could be checked. Other temperatures are nearly unchecked, and the cold values can be much lower still, as Si₃N₄'s was at 100 K.", "at_300_k_w_per_m_k": 0.756, "along_x_y_and_z_at_300_k_w_per_m_k": [0.748, 0.764, 0.756], "by_temperature_w_per_m_k": {"100 K": 0.398, "150 K": 0.527, "200 K": 0.626, "250 K": 0.701, "300 K": 0.756, "400 K": 0.827, "500 K": 0.867, "600 K": 0.891}}, "dielectric_response": {"method": "Perturbation theory in r²SCAN+rVV10 by our DFT code, on a shifted 2×2×2 mesh, with the ions' part from the harmonic modes at Γ. One soft mode can dominate that part in a cell.", "known_error": "These weren't themselves checked against measurements. In 356 oxide cells both constants were a median 2% above those of a method in VASP, whose static constant erred by about 25% against measured oxides. That one was 1.6 to 1.8 times too high for five of nine films with much La or Zr, and only 0.4 to 0.6 of the four highest measured constants, those of Nb₂O₅, SrTa₂O₆, LaLuO₃ and a bismuth borate.", "electronic_dielectric_constant": 5.72, "static_dielectric_constant": 22.4, "mean_born_charges_e": {"Al": 3.06, "Hf": 4.79, "Lu": 3.7, "N": -3.31, "O": -2.66}}, "run_times": ["r²SCAN+rVV10 relaxation, perturbation theory with a field and Allen–Feldman sums in our DFT code (99 atoms): 878 s on 16 vCPUs (AMD EPYC)."]}